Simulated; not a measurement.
{"formula": "Tm3B5O12", "space_group": "Pmna", "property": "point defect", "of": {"defect": "interstitial O"}, "method": {"name": "DD-RSH-CAM supercell at one k-point, with the atoms held where r²SCAN left them after a search in PBEsol, and corrected for its size", "program": "VASP 6.6.1, with our DFT code for the band gap and the permittivities, and pydefect 0.10.1 for the correction", "known_error": "This sort of defect wasn't checked systematically, but donors' levels deeper than 0.1 eV were 0.4 eV from measured ones on average, and anion vacancies' 0.2 eV."}, "notes": ["Charges from +2 to −2 were calculated, in a supercell of 160 atoms whose images lie 9.1 Å apart. There, at one mean-value k-point, away from Γ, VASP relaxed 17 defect structures with PBEsol, and then, with r²SCAN, the best at each charge that the defect held. A relaxation stops, often at its first step in the second functional, once it is predicted to gain under 4 meV more in the first or 8 meV in the second, and that gain is counted. One that runs out of steps may have up to 50 meV left. The size correction (after Kumagai and Oba) uses a static permittivity of 9.5 to 9.9 by axis.", "VASP then ran DD-RSH-CAM on five of the defect's structures and on the perfect cell, with the atoms held. Those are the states that were stable in r²SCAN or might become so, and the hybrid hasn't tested any other charge. The valence-band top is the perfect cell's highest level, moved by r²SCAN's step from its k-point to the true top, and the gap of 8.9 eV is DD-RSH-CAM's by our DFT code. The 4f electrons of Tm are held in the core, so any band edge, level or trapping that they would bring is left out. DD-RSH-CAM's share of exact exchange falls from 100% at short range to 30% at long range, which is the inverse of the crystal's electronic permittivity, and is half way between at 0.3 Å.", "Each charge's spin was chosen in PBEsol, at a k-point that splits degenerate levels, so a higher one may be the true one. Only its likeliest places were calculated, so a lower one may have been missed. Only the nearest neighbours are listed, so longer bonds may be left out.", "The remaining notes are on the crystal's structure and ground state.", "The measured crystal that matches it was made under high pressure, and may be only metastable at normal pressure.", "Tm is calculated as trivalent, with its 4f electrons held in the core, so their moment and levels are left out. Its PAW file is pslibrary's, regenerated with an added f projector that was set by agreement with VASP.", "The gap in r²SCAN is usually too narrow, but the 4f levels that are left out, above all Pr's and Tb's, can really lie inside a wide gap, and make the real one narrower still."], "caution": "Some of these results are doubtful; see the notes after them.", "values": {"host_band_gap_eV": 8.94, "stable_charges": [2, 1, 0, -1, -2], "transition_levels": [{"charges": "+2/+1", "above_valence_band_eV": 1.99, "below_conduction_band_eV": 6.96}, {"charges": "+1/0", "above_valence_band_eV": 2.12, "below_conduction_band_eV": 6.82}, {"charges": "0/-1", "above_valence_band_eV": 4.76, "below_conduction_band_eV": 4.19}, {"charges": "-1/-2", "above_valence_band_eV": 5.5, "below_conduction_band_eV": 3.44}]}, "structure": {"cell": {"a": 12.738, "b": 4.569, "c": 12.42}, "sites": [["Tm", "4e", 0.1323, 0, 0], ["Tm", "8i", 0.1354, -0.0019, 0.3065], ["B", "4f", 0.3384, 0.5, 0], ["B", "4h", 0, 0.4567, 0.6263], ["B", "4h", 0, 0.4626, 0.8506], ["B", "8i", 0.2019, 0.4678, 0.1509], ["O", "4g", 0.25, 0.3402, 0.25], ["O", "4h", 0, 0.2417, 0.9301], ["O", "4h", 0, 0.2399, 0.3602], ["O", "4h", 0, 0.3034, 0.7386], ["O", "8i", 0.095, 0.3392, 0.1452], ["O", "8i", 0.0959, 0.3346, 0.5743], ["O", "8i", 0.2042, 0.2212, 0.8483], ["O", "8i", 0.2332, 0.3085, 0.4356]], "relaxed_in": "r²SCAN", "starting_structure": "a measured one from the Crystallography Open Database"}, "ground_state": {"method": "r²SCAN", "program": "our DFT code", "energy_above_hull_meV_per_atom": 5, "magnetic_order_without_4f_moments": "none"}, "notes_on_the_results": {"notes": ["As the Fermi level rises through the gap, the defect's charge goes from +2 to +1, then 0, then −1, then −2. (+2/+1) lies 1.99 eV above the valence-band top and 6.96 eV below the conduction-band bottom. (+1/0) lies 2.12 eV above the valence-band top and 6.82 eV below the conduction-band bottom. (0/−1) lies 4.76 eV above the valence-band top and 4.19 eV below the conduction-band bottom. (−1/−2) lies 5.50 eV above the valence-band top and 3.44 eV below the conduction-band bottom.", "Counting from the valence-band top, the study from r²SCAN's energies, in HSE06's gap of 7.2 eV, has (+2/+1) at 0.67 eV; (+1/0) at 1.05 eV; (0/−1) at 3.49 eV; (−1/−2) at 4.00 eV. That puts (+2/+1) 6.50 eV, (+1/0) 6.12 eV, (0/−1) 3.68 eV and (−1/−2) 3.17 eV below HSE06's conduction-band bottom.", "At a charge of −2, it has 2 Tm at 1.98 Å and 2 O at 2.36 Å. At a charge of −1, with one unpaired electron and 74% of the atoms' spin on one O, it has 4 O at 2.13 to 2.45 Å, 2 Tm at 2.15 Å and 2 B at 2.55 Å. At a charge of 0, it has 1 O at 1.45 Å. At a charge of +1, with one unpaired electron and 84% of the atoms' spin on two O, it has 1 O at 1.36 Å. At a charge of +2, it has 2 O at 1.44 Å.", "At a charge of +1, DD-RSH-CAM leaves a force of 3.0 eV/Å, net of any in the perfect cell, on an atom, so that state might gain up to some tenths of an eV by relaxing.", "The charge +1 is stable by only 0.07 eV, which is within this method's error, so it may not be stable at all. In the study in r²SCAN, the last hole at a charge of +2 and +1 is bound hardly more deeply, if at all, than one that traps itself in the perfect crystal, which gains 1.05 eV with its self-interaction avoided. So it may belong or pass to the host, and those charges may not be stable. In our tests on nine oxides of Zn, Cd or main-group metals, DD-RSH-CAM's gap was always wider than the measured one, by 0.7 eV on average. So this gap may be too wide, and levels may lie nearer one edge or both than is given."]}, "run_times": {"this_property": ["Our DFT code, r²SCAN DFPT permittivity and Born charges with their ground state (80 atoms, 12 k-points): 5.1 min on 16 vCPUs (AMD EPYC).", "Our DFT code, RPA@r²SCAN dielectric matrix at one q-point with its ground state (80 atoms, 2 k-points, 3,015 empty bands, 100 eV screening cutoff): 3.5 min on 16 vCPUs (AMD EPYC).", "Our DFT code, DD-RSH-CAM single point (80 atoms, 8 k-points): 2.6 min on 32 vCPUs (AMD EPYC).", "Our DFT code, DD-RSH-CAM's screened stand-in single point with band energies (80 atoms, 8 k-points, bands at 2 k-points): 3.6 min on 32 vCPUs (AMD EPYC).", "Our DFT code, r²SCAN single point (80 atoms, 12 k-points): 53 s on 16 vCPUs (Intel Xeon).", "Our DFT code, HSE06 single point with band energies (80 atoms, 8 k-points, bands at 2 k-points): 10 min on 32 vCPUs (Intel Xeon).", "Our DFT code, r²SCAN single point with band energies (80 atoms, 32 k-points, bands at 4 k-points): 40 s on 16 vCPUs (Intel Xeon).", "Our DFT code, r²SCAN DFPT Γ-point phonons, permittivity and Born charges with their ground state (80 atoms, 12 k-points): 76 min on 16 vCPUs (Intel Xeon).", "pydefect, finite-size charge corrections, 19 runs: 3 to 5 s each on 4 vCPUs (AMD EPYC), summing to 69 s.", "Its runs, timed or not, include those on the perfect crystal, and the semilocal search for the defect's structures."]}}